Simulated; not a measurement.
{"formula": "Sc12Co6Te", "space_group": "Im-3", "property": "relaxed structure and formation energy", "method": {"name": "r²SCAN", "program": "dft", "known_error": "On magnetic metals in our tests, it missed measured formation enthalpies by 0.08 eV per atom and volumes by 2% on average. Its competing phases and elements may have used any of our builds. Put on one zero, their energies agreed within 0.13 meV per atom in nine of ten, but about one magnetic run in fifty ended in another state."}, "notes": ["A learned potential took the relaxation's first steps, and DFT finished it. No distortion of lower symmetry was looked for, except any that an order of spins or orbitals brings, so the crystal may be unstable against one.", "The values with spin–orbit coupling rest on a further run, with no atom moved and the spins started along c. All the others leave it out.", "The hull is built from a list of measured and predicted phases of these elements, in the same method. Most of those were relaxed by a learned potential and then loosely by DFT, which in a few left the potential's cell as it was.", "In our tests the cohesive energies of 22 transition metals missed by 0.4 eV per atom on average, and a compound carries its elements' errors in proportion.", "The states at the Fermi level are averaged over about 0.1 eV.", "The formation energy is relative to hcp Sc (ferromagnetic in r²SCAN, unlike the real metal; the moments lower that metal by about 40 meV per Sc atom), ferromagnetic fcc Co (lower in r²SCAN than its usual form) and trigonal Te.", "Our list of phases has no other structure of this formula, so none was compared.", "r²SCAN can give a metal moments that are too large, or that the real one lacks, and can choose the wrong order."], "values": {"formation_energy_eV_per_atom": -0.282, "energy_above_hull_meV_per_atom": 53, "cohesive_energy_eV_per_atom": 4.44, "band_gap_eV": 0.0, "states_at_fermi_level_per_eV_per_atom": 0.58, "unenhanced_sommerfeld_coefficient_mJ_per_K2_per_mol_of_atoms": 1.36, "density_g_per_cm3": 4.65, "volume_Å3_per_atom": 19.2, "magnetic_order": "ferromagnetic", "kind_of_order_is_decided_in_this_method": true, "net_moment_μB_per_formula_unit": 1.08, "formation_energy_with_spin_orbit_eV_per_atom": -0.281, "band_gap_with_spin_orbit_eV": 0.0, "dimensions_of_bonding": 3, "is_polar": false, "nearest_neighbours_Å": {"Co–Co": 2.15, "Sc–Co": 2.41, "Sc–Te": 3.26}, "neighbours": {"Sc": "4 Co (1 at 2.41, 2 at 2.77 and 1 at 3.15 Å), 10 Sc at 3.23 to 3.62 Å and 1 Te at 3.26 Å", "Co": "1 Co at 2.15 Å and 8 Sc (2 at 2.41, 4 at 2.77 and 2 at 3.15 Å)", "Te": "12 Sc at 3.26 Å [TeSc₁₂ icosahedron]"}, "lowest_mixture_of_other_formulas": [{"formula": "ScCo", "space_group": "Pm-3m", "share_of_atoms": 0.579, "formation_energy_eV_per_atom": -0.295, "structure_is_from": "the Materials Project"}, {"formula": "Sc6CoTe2", "space_group": "P-62m", "share_of_atoms": 0.237, "formation_energy_eV_per_atom": -0.691, "structure_is_from": "the Materials Project"}, {"formula": "Sc", "share_of_atoms": 0.184}], "energy_above_that_mixture_meV_per_atom": 53}, "structure": {"cell": {"a": 9.003}, "sites": [["Sc", "24g", 0, 0.2012, 0.3007], ["Co", "12e", 0.1192, 0, 0.5], ["Te", "2a", 0, 0, 0]], "relaxed_in": "r²SCAN", "before_relaxation": {"source": "a calculated one from the Alexandria database", "space_group": "Im-3", "cell": {"a": 9.02}, "sites": [["Sc", "24g", 0, 0.2016, 0.3001], ["Co", "12e", 0.1203, 0, 0.5], ["Te", "2a", 0, 0, 0]]}}, "notes_on_the_results": {"notes": ["The relaxed crystal is itself among the listed phases, one from Alexandria.", "Its states at the Fermi level have no value with spin–orbit coupling, since the ground state and the further runs with it and without it don't all have the same net moment, which may or may not be the coupling's doing."]}, "run_times": {"relaxation_and_ground_state": ["The learned potential PET-OMat, first guess at the structure, which DFT may not use (19 atoms): 12 s on 4 vCPUs (Intel Xeon).", "r²SCAN single point, 10 runs: from 10 s (19 atoms, 3×3×3 k-mesh, spin-polarised) to 7.0 min (38 atoms, 128 k-points, spin-polarised) on 4 vCPUs, summing to 17 min.", "r²SCAN relaxation, 2 runs (spin-polarised): 4 s (19 atoms, 5×5×5 k-mesh, 5 steps) and 16 s (38 atoms, 128 k-points, 6 steps) on one H100 GPU.", "r²SCAN relaxation (19 atoms, 5×5×5 k-mesh, 4 steps): 16 s on 4 vCPUs (AMD EPYC 9R45).", "r²SCAN single point, 2 runs (spin-polarised, light settings): 8.5 min (38 atoms, 54 k-points) and 26 min (19 atoms, 5×5×5 k-mesh) on 4 vCPUs (Intel Xeon).", "r²SCAN single point with band energies (19 atoms, 256 k-points, bands at 59 k-points, spin-polarised): 2.6 min on 4 vCPUs (Intel Xeon 6975P-C).", "r²SCAN single point with density of states (19 atoms, 4×4×4 k-mesh, 8×8×8 k-mesh for the density of states, spin-polarised): 53 s on 4 vCPUs (Intel Xeon 6975P-C).", "r²SCAN+SOC single point with density of states (19 atoms, 4×4×4 k-mesh, 8×8×8 k-mesh for the density of states): 10 min on 4 vCPUs (Intel Xeon 6975P-C).", "Together these used 4.4 vCPU-hours and 20 s of an H100."]}}